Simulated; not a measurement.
{"formula": "Ca5Pd2Ag2", "space_group": "Cmce", "property": "plasma frequency and Fermi velocity", "method": {"name": "r²SCAN", "program": "The DFT code and BoltzTraP2 26.3.1", "known_error": "In our tests on 28 metals, its plasma frequencies missed the measured ones by 13% in the median and were mostly too high, most of all in the magnets Fe and FeSn, at 1.7 and 2.6 times the measured."}, "notes": ["BoltzTraP2 interpolated the bands from 620 irreducible k-points. The sums over the Fermi surface are at 300 K, without spin–orbit coupling. The plasma frequency is Drude's, unscreened. All electrons are taken to have one mean free path λ, which isn't calculated. Correlations that make electrons heavier are left out."], "values": {"plasma_frequency_eV": 3.11, "rms_fermi_velocity_1e5_m_per_s": 4.12, "resistivity_times_mean_free_path_1e-16_ohm_m2": 22.7, "lowest_plasma_frequency_eV": 2.94, "highest_plasma_frequency_eV": 3.31, "resistivity_times_mean_free_path_along_best_axis_1e-16_ohm_m2": 19.4, "resistivity_times_mean_free_path_along_worst_axis_1e-16_ohm_m2": 26.0}, "structure": {"cell": {"a": 15.51, "b": 7.8, "c": 7.82}, "sites": [["Ca", "4a", 0, 0, 0], ["Ca", "16g", 0.1305, 0.1723, 0.3309], ["Pd", "8f", 0, 0.1238, 0.625], ["Ag", "8d", 0.2078, 0, 0]], "relaxed_in": "r²SCAN", "starting_structure": "a calculated one from the Alexandria database"}, "ground_state": {"method": "r²SCAN", "program": "dft", "energy_above_hull_meV_per_atom": 46, "magnetic_order": "none"}, "notes_on_the_results": {"notes": ["The plasma frequency is 3.31 eV along c, 3.08 along b and 2.94 along a, with a root mean square of 3.11. On their own k-mesh, these sums have 0.58 states per eV and atom at the Fermi level.", "The resistivity times λ is 19.4 × 10⁻¹⁶ Ω m² along c, 23.8 along b and 26.0 along a, with a harmonic mean of 22.7."]}, "run_times": {"this_property": ["r²SCAN single point with band energies, 7 runs (18 atoms, 90 k-points): from 21 s (bands at 36 k-points) to 94 s (bands at 620 k-points) on 16 vCPUs, summing to 7.0 min.", "BoltzTraP2, band interpolation and Boltzmann transport, 4 runs (18 atoms): from 3 s (7 bands, 36 irreducible k-points) to 4 s (9 bands, 620 irreducible k-points) on 4 vCPUs, summing to 14 s.", "Together these used 1.9 vCPU-hours."]}}